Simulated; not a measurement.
{"series": "The residual resistivity of amorphous Ru–W", "what_changes": "the share of W", "about": "These values are gathered from the members' own records, and the series may have further members that aren't given here. A pair of members is compared in the methods that have both. The methods disagree on it if two put it in opposite orders, each by more than any stated margin, and it's otherwise too close to tell if one is within that margin. Signs are counted likewise. A percentage is null where the mean size is within the margin. Agreement between methods doesn't show that they're right.", "quantities": [{"quantity": "the residual resistivity, in µΩ·cm", "methods_and_checks": ["The Kubo–Greenwood formula on plane-wave DFT in VASP, with our own extrapolation from an added scattering rate η to none, in three glasses of about 140 atoms that a learned potential quenched, with their atoms at rest after relaxations by a learned potential and then PBEsol. The cells' scatter leaves a value unsure by several per cent or more, in all the methods alike, so close members' order is unsure. We haven't tested the size of the glass's cell, or the speed of its quench. This method missed its lab check on glasses. r²SCAN (or PBEsol, for one with moments) was off by a factor of 1.5 on average, where our limit for passing is 1.35, against the measured resistivities of 14 amorphous alloys of transition metals with Si, Al or N. It was too low for 12 of them, and sevenfold too low for the richest in Si. It also put two of Ti with Si in the wrong order, among three pairs that differ only in composition. All were of two elements, only one had N, and none had Cu, Ru, Rh, Ir, B, C, O or two transition metals."], "members": [{"member": "35.0 at.% W", "r²SCAN": 117.0, "PBEsol": 113.0, "LDA": 111.0}, {"member": "50.0 at.% W", "note": "A glass began to crystallise in its first quench, and was cooled again faster.", "r²SCAN": 120.0, "PBEsol": 115.0, "LDA": 113.0}, {"member": "65.0 at.% W", "note": "A glass began to crystallise in its first quench, and was cooled again faster. A glass has some crystalline order, by its bonds' orientations or its Bragg peaks.", "r²SCAN": 126.0, "PBEsol": 119.0, "LDA": 116.0}], "agreement": {"margin": 10.0, "all methods": {"on_each_member's_sign": {"agree": 3, "disagree": 0}, "on_each_pair's_order": {"agree": 0, "disagree": 0, "too_close_to_tell": 3}}, "PBEsol against r²SCAN": {"on_each_member's_sign": {"agree": 3, "disagree": 0}, "on_each_pair's_order": {"agree": 0, "disagree": 0, "too_close_to_tell": 3}, "mean_difference": -5.33, "mean_absolute_difference_as_percent_of_the_mean_size": 4.4, "mean_absolute_difference_in_changes_between_members_as_percent_of_their_mean_size": null}, "LDA against r²SCAN": {"on_each_member's_sign": {"agree": 3, "disagree": 0}, "on_each_pair's_order": {"agree": 0, "disagree": 0, "too_close_to_tell": 3}, "mean_difference": -7.67, "mean_absolute_difference_as_percent_of_the_mean_size": 6.3, "mean_absolute_difference_in_changes_between_members_as_percent_of_their_mean_size": null}}}]}